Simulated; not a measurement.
{"formula": "TlSr2Al2F11", "space_group": "I4/mmm", "property": "electric field gradients and quadrupole couplings", "method": {"name": "r²SCAN", "program": "dft", "known_error": "In our tests on 74 crystals, 83 quadrupole couplings of various elements lay typically 10% from the measured ones, and within 25% four times in five, though small ones can be far off."}, "notes": ["The gradients are for atoms at rest. Vzz is the tensor's principal value of largest size. A coupling is the size of eQVzz/h, for the isotope's tabulated quadrupole moment Q (Stone, IAEA, INDC(NDS)-0833, 2021). A site's number counts its element's sites in the structure's order.", "Spin–orbit coupling is left out, which can move the gradients at and beside Tl. In our tests it moved some heavy elements' by next to nothing, and Bi's in Bi₂Se₃ by over half.", "We haven't compared a gradient at Tl with measurement, so the known error doesn't cover it.", "The remaining notes are on the crystal's structure and ground state.", "Without spin–orbit coupling, the gap in r²SCAN of a halide of Tl or Pb is typically about 10% too narrow.", "With spin–orbit coupling a gap in r²SCAN is usually too narrow, so it needn't be nearer the real one than the gap without."], "values": {"sites": {"Tl": {"Vzz_1e21_V_per_m2": -3.89, "asymmetry": 0.0}, "Sr": {"Vzz_1e21_V_per_m2": -1.04, "asymmetry": 0.0, "isotope": "87Sr", "quadrupole_coupling_size_MHz": 7.66, "highest_NQR_line_MHz": 1.28}, "Al": {"Vzz_1e21_V_per_m2": 0.71, "asymmetry": 0.0, "Vzz_axis": "along c (towards a neighbouring F)", "isotope": "27Al", "quadrupole_coupling_size_MHz": 2.53, "highest_NQR_line_MHz": 0.758}, "F1": {"Vzz_1e21_V_per_m2": 11.7, "asymmetry": 0.0}, "F2": {"Vzz_1e21_V_per_m2": 3.13, "asymmetry": 0.0}, "F3": {"Vzz_1e21_V_per_m2": 4.44, "asymmetry": 0.07}}}, "structure": {"cell": {"a": 5.658, "c": 14.346}, "sites": [["Tl", "2a", 0, 0, 0], ["Sr", "4d", 0, 0.5, 0.25], ["Al", "4e", 0, 0, 0.3754], ["F", "2b", 0, 0, 0.5], ["F", "4e", 0, 0, 0.2484], ["F", "16m", 0.2242, 0.2242, 0.3672]], "relaxed_in": "r²SCAN", "starting_structure": "a calculated one, made by putting other elements into a structure from the Materials Project or the Crystallography Open Database and relaxing it with the learned potential PET-OMat"}, "ground_state": {"method": "r²SCAN", "program": "dft", "energy_above_hull_meV_per_atom": 9, "magnetic_order": "none"}, "notes_on_the_results": {"notes": ["By Löwdin's projections, Al's p orbital along the axis of Vzz holds 0.37 electrons, and the two across it 0.38 each on average. These counts move charge from anions to cations, so they compare only between sites with like neighbours, and to about 0.03 electron. In our tests an imbalance of under 0.2 electron followed the gradient poorly."]}, "run_times": {"this_property": ["r²SCAN single point with electric field gradients (16 atoms, 200 k-points): 20 s on 4 vCPUs (Intel Xeon).", "r²SCAN single point (16 atoms, 200 k-points): 27 s on 4 vCPUs (Intel Xeon).", "Together these used 3.1 vCPU-minutes."]}}